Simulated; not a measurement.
{"material": "amorphous Sb₄₂As₁₉Se₃₉", "nominal_atomic_percent": {"As": 19.0, "Sb": 42.0, "Se": 39.0}, "how_its_cells_were_made": "A learned potential (a NEP) cooled 6 melts of about 100 atoms (starting temperature 1200 K) at 0.7 K/ps, under 0.3 GPa, and another, PET-MAD, annealed them. VASP, in r²SCAN+rVV10 without spin, then relaxed each glass's atoms and volume at 0 K. The melts were cooled under a load, which was chosen to bring six trial glasses near their measured densities. So fast a quench leaves more disorder than a real glass has, and the composition may really crystallise or unmix.", "cell": "Number 4 of 6. One cell's values scatter about the glass's.", "atoms_in_the_cell": {"As": 19, "Sb": 43, "Se": 40}, "structure": {"method": "A learned potential's quench, last relaxed in r²SCAN+rVV10 by our DFT code.", "cubic_cell_side_angstrom": 14.573, "positions_angstrom": {"As": [[4.79, 13.32, 9.37], [4.58, 4.48, 3.79], [0.36, 10.75, 11.32], [2.48, 9.41, 14.53], [13.7, 7.33, 9.93], [0.43, 4.22, 7.39], [4.17, 0.51, 7.76], [8.29, 12.33, 10.09], [0.35, 0.91, 8.6], [1.27, 2.01, 6.63], [10.54, 1.41, 4.7], [2.35, 3.18, 1.47], [3.23, 5.42, 5.61], [14.3, 1.66, 4.76], [12.96, 3.81, 8.78], [12.62, 13.37, 6.28], [2.91, 5.45, 2.23], [12.43, 1.25, 6.3], [1.66, 8.38, 2.02]], "Sb": [[3.45, 2.03, 3.67], [0.62, 5.1, 3.75], [10.72, 12.82, 8.27], [9.92, 6.3, 9.8], [2.68, 1.38, 9.86], [9.49, 3.2, 6.4], [7.25, 3.99, 12.61], [4.15, 7.48, 13.67], [12.2, 12.13, 13.86], [3.0, 10.48, 10.92], [0.09, 13.7, 3.93], [4.1, 13.92, 14.52], [3.55, 3.08, 13.6], [11.61, 7.97, 11.53], [2.28, 4.25, 9.3], [6.67, 1.5, 7.89], [13.76, 9.83, 9.06], [12.07, 3.95, 12.63], [5.57, 6.05, 9.81], [2.21, 12.87, 5.72], [12.19, 6.29, 7.98], [12.09, 0.77, 10.65], [0.31, 13.99, 14.42], [9.14, 0.03, 1.63], [11.78, 3.37, 3.26], [11.65, 13.16, 2.02], [8.97, 13.87, 13.36], [8.25, 5.11, 3.04], [7.33, 8.51, 7.44], [0.23, 12.96, 7.83], [9.87, 10.73, 4.81], [14.47, 10.36, 2.46], [14.4, 3.56, 0.19], [0.53, 8.55, 12.88], [1.5, 8.95, 7.47], [6.91, 9.67, 0.78], [3.77, 9.24, 3.49], [6.71, 14.33, 11.02], [8.08, 9.78, 11.01], [12.79, 8.36, 3.71], [6.67, 12.02, 7.99], [5.59, 13.31, 3.56], [9.71, 7.45, 2.24]], "Se": [[2.82, 7.86, 11.19], [3.07, 10.79, 8.35], [8.54, 7.81, 14.54], [7.92, 12.59, 2.71], [11.77, 6.34, 13.51], [10.18, 3.85, 10.84], [12.91, 1.75, 1.57], [0.0, 7.19, 5.21], [7.14, 6.48, 11.87], [1.74, 14.49, 1.97], [1.99, 5.06, 13.24], [9.84, 5.42, 5.09], [13.17, 9.73, 0.16], [5.63, 9.67, 13.08], [0.55, 1.51, 13.02], [11.27, 0.54, 13.17], [9.69, 11.37, 13.5], [7.62, 14.0, 6.58], [5.6, 1.1, 2.51], [5.54, 3.44, 10.71], [9.87, 3.72, 1.51], [10.09, 0.69, 8.96], [13.77, 5.82, 1.76], [4.37, 11.94, 1.65], [12.35, 12.77, 10.31], [4.32, 7.61, 5.52], [9.52, 9.23, 8.72], [14.05, 4.24, 10.91], [1.36, 10.4, 5.25], [7.02, 2.84, 5.67], [7.32, 5.95, 7.81], [2.23, 12.83, 13.1], [5.64, 4.21, 0.12], [10.74, 10.73, 2.4], [5.94, 9.03, 9.62], [8.31, 8.76, 4.07], [5.9, 12.81, 12.96], [4.22, 4.28, 7.49], [5.36, 7.81, 1.82], [11.93, 9.54, 5.87]]}}, "density": {"method": "The volume that VASP's r²SCAN+rVV10 gave after the learned potential's quench.", "known_error": "It was about 4% under the measured density in 32 chalcogenide glasses and films.", "g_per_cm3": 5.27}, "thermal_conductivity": {"method": "Calculated by the harmonic theory of Allen and Feldman, in r²SCAN+rVV10 without spin, by our plane-wave PAW DFT code. That relaxed the cell's atoms again at its volume, to 0.003 eV/Å, and found its force constants by perturbation theory, at 300 eV and Γ. They were interpolated to 4×4×4 wavevectors, with the long-ranged forces of the Born charges. A mode's diffusivity sums its couplings to the others by the heat flux, and we gave that sum's delta function a Gaussian's standard deviation of 0.33 meV, which is four spacings of the lower half of the modes. The modes have Bose–Einstein statistics, and the structure is frozen at every temperature. Anharmonicity, the long free paths of sound waves, any electrons' heat and a film's interfaces are left out.", "known_error": "It usually reads low, and it failed its check on changes. For about 35 chalcogenide glasses and films at room temperature, it gave a median of about 0.75 of the measured value, and 0.6 to 1.15 for eight in ten. Most bulk selenides read about 0.7, as did Ge₂Sb₂Te₅, the best-measured film, while one laboratory's films and two Te-rich glasses mostly read high. It followed the changes among bulk Ge–Ga–Se glasses, but among like tellurides it did worse than assuming none. Other temperatures are unchecked, and many such glasses soften or crystallise below 600 K.", "at_300_k_w_per_m_k": 0.155, "along_x_y_and_z_at_300_k_w_per_m_k": [0.165, 0.145, 0.155], "by_temperature_w_per_m_k": {"100 K": 0.141, "150 K": 0.149, "200 K": 0.152, "250 K": 0.154, "300 K": 0.155, "400 K": 0.156, "500 K": 0.156, "600 K": 0.156}}, "dielectric_response": {"method": "Perturbation theory in r²SCAN+rVV10 by our DFT code, on one shifted k-point, with the ions' part from the harmonic modes at Γ. One soft mode can dominate that part in a cell.", "known_error": "These weren't checked against measurements, and defect levels in a quenched cell's gap can inflate them. In 99 chalcogenide cells the electronic constant was a median 6% above that of a method in VASP, and the static one 9%. In this cell, the program warned that the k-points may be too few for this response.", "electronic_dielectric_constant": 12.7, "static_dielectric_constant": 22.5, "mean_born_charges_e": {"As": -0.35, "Sb": 2.09, "Se": -2.08}}, "run_times": ["r²SCAN+rVV10 relaxation, perturbation theory with a field and Allen–Feldman sums in our DFT code (102 atoms): 1,223 s on 16 vCPUs (AMD EPYC)."]}